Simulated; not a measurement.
{"formula": "CoC4O4·6H2O", "space_group": "P2_1/c", "property": "magnetic ground state among collinear orders", "method": {"name": "r²SCAN+U+rVV10 (U = 2.3 eV on Co)", "program": "dft", "known_error": "On oxides and halides with a U in our tests, it told rightly whether a magnet has a net moment or is an antiferromagnet in 158 of 184, missed measured ordered moments by 0.3 μB on average, and gave an order to 10 of 11 that really have none. Its competing phases and elements may have used any of our builds. Put on one zero, their energies agreed within 0.13 meV per atom in nine of ten, but about one magnetic run in fifty ended in another state."}, "notes": ["The moments are spins alone, and a site's is that within a sphere whose radius is about 0.4 of its atom's shortest bond.", "In our tests on oxides, the gap in r²SCAN with a U missed measured ones by 0.5 eV on average, and was about as often too wide as too narrow."], "caution": "Some of these results are doubtful; see the notes after them.", "values": {"magnetic_order": "ferromagnetic", "kind_of_order_is_decided_in_this_method": false, "net_moment_μB_per_formula_unit": 3.0, "magnetisation_T": 0.15, "site_moments_μB": {"Co": 2.64}, "list_of_orders": [{"order": "spins opposed in none of the Co–Co pairs at 4.99 Å, none at 5.72 Å and all at 8.94 Å", "energy_meV_per_magnetic_atom": -0.1}, {"order": "spins opposed in none of the Co–Co pairs at 4.99 Å, half at 5.72 Å and all at 8.94 Å", "energy_meV_per_magnetic_atom": -0.1}, {"order": "spins opposed in all of the Co–Co pairs at 4.99 Å, half at 5.72 Å and none at 8.94 Å", "energy_meV_per_magnetic_atom": 0.0}, {"order": "parallel spins", "energy_meV_per_magnetic_atom": 0}]}, "structure": {"cell": {"a": 8.939, "b": 10.305, "c": 4.987, "beta": 95.78}, "sites": [["Co", "2a", 0, 0, 0], ["H", "4e", 0.0048, 0.2456, 0.8156], ["H", "4e", 0.1457, 0.5685, 0.0805], ["H", "4e", 0.1656, 0.1801, 0.8772], ["H", "4e", 0.2237, 0.6359, 0.343], ["H", "4e", 0.3765, 0.7254, 0.6752], ["H", "4e", 0.4865, 0.6655, 0.4808], ["C", "4e", 0.3137, 0.0562, 0.2507], ["C", "4e", 0.4436, 0.0166, 0.4317], ["O", "4e", 0.0619, 0.1656, 0.7979], ["O", "4e", 0.1243, 0.6117, 0.2491], ["O", "4e", 0.1879, 0.0066, 0.2895], ["O", "4e", 0.3351, 0.1354, 0.0677], ["O", "4e", 0.3813, 0.6936, 0.4913]], "relaxed_in": "r²SCAN+U+rVV10 (U = 2.3 eV on Co)", "starting_structure": "a calculated one from the Open Quantum Materials Database"}, "ground_state": {"method": "r²SCAN+U+rVV10", "program": "dft", "energy_above_hull_meV_per_atom": 121}, "notes_on_the_results": {"notes": ["By their coarse meshes of k-points, the list's energies can be several meV off.", "The lowest orders that were compared lie within 1 meV per magnetic atom of each other, so in this method the crystal would order only below about 10 K, if at all, unless other pairs of spins couple more strongly.", "The magnetic order is undecided, since the lowest states are too close to rank with confidence. One of them has opposed spins and no net moment, and the values are for another.", "No state is clearly lower than this one, of those found from nine collinear starts. The list's distances and energies, per Co, are from rougher runs with fewer k-points, on the structure relaxed from parallel spins. With the full k-points, and relaxed only where that promised a gain, the best other state lies 0.1 meV per Co lower. That is so slight that parallel spins are shown by convention. In the rougher runs, an opposed order at +0.1 meV per Co has a gap in r²SCAN+U+rVV10 that is 0.06 eV wider than parallel spins'. The list leaves out further states, from 0.0 up.", "The electrons with a U may settle in several states, and this is the lowest that a search found in this cell."]}}